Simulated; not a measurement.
{"formula": "RaGd2PdO5", "space_group": "P4/mbm", "property": "relaxed structure and formation energy", "method": {"name": "r²SCAN", "program": "dft", "known_error": "On oxides and halides in our tests, it missed measured formation enthalpies by 0.07 eV per atom and volumes by 1% on average."}, "notes": ["DFT took every step of the relaxation. No distortion of lower symmetry was looked for, except any that an order of spins or orbitals brings, so the crystal may be unstable against one.", "The values with spin–orbit coupling rest on a further run, with no atom moved and the spins started along c. All the others leave it out.", "The hull is built from a list of measured and predicted phases of these elements, in the same method. Most of those were relaxed by a learned potential and then loosely by DFT, which in a few left the potential's cell as it was.", "In our tests the cohesive energies of 22 transition metals missed by 0.4 eV per atom on average, and a compound carries its elements' errors in proportion.", "A label such as O1 counts that element's sites, in the structure's order.", "Our list of phases has no other structure of this formula, so none was compared.", "Nearly all the compounds of Ra from which the hull is built are copies of like elements' compounds, so a missing competing phase is likelier than usual.", "Radium has no stable isotope, so this crystal is radioactive.", "The gap in r²SCAN is typically 20 to 30% too narrow, by our tests.", "r²SCAN can choose the wrong magnetic order, or give one to a crystal that really has none."], "structure": {"cell": {"a": 6.651, "c": 5.924}, "sites": [["Ra", "2a", 0, 0, 0], ["Gd", "4h", 0.1739, 0.6739, 0.5], ["Pd", "2d", 0, 0.5, 0], ["O", "2b", 0, 0, 0.5], ["O", "8k", 0.3608, 0.8608, 0.2575]], "relaxed_in": "r²SCAN", "before_relaxation": {"source": "a guess, made by putting other elements into another crystal's structure, with its cell estimated from like compounds, by learned potentials and a fit to DFT's volumes", "space_group": "P4/mbm", "cell": {"a": 6.659, "c": 5.945}, "sites": [["Ra", "2a", 0, 0, 0], ["Gd", "4h", 0.1737, 0.6737, 0.5], ["Pd", "2d", 0, 0.5, 0], ["O", "2b", 0, 0, 0.5], ["O", "8k", 0.3585, 0.8585, 0.2548]]}}, "values": {"formation_energy_eV_per_atom": -2.855, "energy_above_hull_meV_per_atom": 0, "cohesive_energy_eV_per_atom": 5.95, "band_gap_eV": 2.43, "gap_is_direct": false, "least_direct_gap_eV": 2.53, "density_g_per_cm3": 9.21, "volume_Å3_per_atom": 14.56, "magnetic_order": "antiferromagnetic", "kind_of_order_is_decided_in_this_method": true, "net_moment_μB_per_formula_unit": 0.0, "formation_energy_with_spin_orbit_eV_per_atom": -2.855, "band_gap_with_spin_orbit_eV": 2.41, "dimensions_of_bonding": 3, "is_polar": false, "nearest_neighbours_Å": {"Pd–O": 2.01, "Gd–O": 2.27, "Ra–O": 2.96}, "neighbours": {"Ra": "10 O (2 at 2.96 and 8 at 2.99 Å)", "Gd": "8 O (2 at 2.27, 2 at 2.46 and 4 at 2.54 Å)", "Pd": "4 O at 2.01 Å [PdO₄ square, angles 81 to 99°]", "O1": "4 Gd at 2.46 Å and 2 Ra at 2.96 Å", "O2": "1 Pd at 2.01 Å, 3 Gd (1 at 2.27 and 2 at 2.54 Å) and 2 Ra at 2.99 Å"}, "shortest_distances_of_other_pairs_Å": {"Gd–Gd": 3.27, "Ra–Pd": 3.33, "Gd–Pd": 3.38, "Ra–Gd": 3.85}, "lowest_mixture_of_other_formulas": [{"formula": "Gd2O3", "space_group": "Ia-3", "share_of_atoms": 0.556, "formation_energy_eV_per_atom": -3.722, "structure_is_from": "the Materials Project"}, {"formula": "RaPdO2", "space_group": "Cmcm", "share_of_atoms": 0.444, "formation_energy_eV_per_atom": -1.717, "structure_is_by_analogy": true}], "energy_above_that_mixture_meV_per_atom": -25}, "notes_on_the_results": {"notes": ["Through its 10 O, Ra shares faces with 8 Gd, edges with 4 Ra and 4 Pd, and corners with 2 Ra and 8 Gd. Through its 8 O, Gd shares faces with 4 Ra and 5 Gd, edges with 2 Pd, and corners with 4 Ra, 2 Gd and 2 Pd. Through its 4 O, Pd shares edges with 4 Ra and 4 Gd, and corners with 4 Gd.", "The formation energy is relative to bcc Ra, ferromagnetic hcp Gd, fcc Pd (ferromagnetic in r²SCAN, unlike the real metal; the moments lower that metal by about 10 meV per Pd atom) and O₂ molecules.", "The relaxed crystal is itself among the listed phases, one built by analogy with a form of BaGd₂PdO₅.", "The band gap is indirect, from Z to a point near k = (0.32, 0.25, 0.5). The least direct gap lies at a point near k = (0.19, 0.19, 0.5). Here k is in the reciprocal axes of the conventional cell."]}, "run_times": {"relaxation_and_ground_state": ["r²SCAN single point, 14 runs (spin-polarised): from 36 s (18 atoms, 36 k-points, light settings) to 2.1 min (18 atoms, 144 k-points) on 4 vCPUs (Intel Xeon), summing to 14 min.", "r²SCAN single point, 2 runs (18 atoms, 144 k-points, spin-polarised): 34 s to 2.5 min each on 16 vCPUs (Intel Xeon).", "r²SCAN relaxation (18 atoms, 36 k-points, spin-polarised, 7 steps): 86 s on 16 vCPUs (Intel Xeon).", "r²SCAN single point with band energies, 4 runs (18 atoms, 144 k-points, spin-polarised): from 45 s (bands at 67 k-points) to 66 s (bands at 30 k-points) on 16 vCPUs (Intel Xeon), summing to 3.7 min.", "r²SCAN single point with band energies (18 atoms, 36 k-points, bands at 15 k-points, spin-polarised): 81 s on 4 vCPUs (Intel Xeon).", "r²SCAN+SOC single point with band energies (18 atoms, 36 k-points, bands at 15 k-points): 5.5 min on 16 vCPUs (Intel Xeon).", "Together these used 4.7 vCPU-hours."]}}